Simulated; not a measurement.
{"formula": "Ca2AgGa", "space_group": "Fm-3m", "property": "optical response and colour of a metal", "method": {"name": "r²SCAN", "program": "dft", "known_error": "In our tests on 21 metals, its reflectance near 633 nm missed the measured one by 4 percentage points in the median, but by 19 to 28 in copper, TiN and AuAl₂, and in an earlier test by 38 in VN."}, "notes": ["The spectrum is that of independent particles, without local fields or spin–orbit coupling. The free electrons' damping isn't calculated, but taken as 0.1 eV. The transitions between bands are smeared by 0.1 eV, and their lifetimes, which would smooth peaks and dips, are left out.", "A reflectance is a flat surface's at normal incidence, and the colour is that of its mirror reflection in daylight. They and ε are means over polarisations. The film is free-standing and has that mean ε, and the sunlight is AM1.5G. The sphere is far smaller than the wavelength, and a value for a range is a mean over photon energy. The dip is the lowest clear local minimum from 390 to 750 nm, and its place is only rough.", "r²SCAN puts the filled d bands of Ag too high, so any transitions from them begin too low, in a true metal by some tenths of an eV.", "The lowest plasmon is taken as the first energy at which ε₁ rises through zero with an ε₂ under 2, or under 5 if that zero is sharp. The strongest peak of energy loss can lie far higher. Over 8 eV ε₁ often grazes zero, so the plasmon can be many eV wide, and another zero could have counted. Its energy hasn't been tested against measurement."], "structure": {"cell": {"a": 7.335}, "sites": [["Ca", "8c", 0.25, 0.25, 0.25], ["Ag", "4a", 0, 0, 0], ["Ga", "4b", 0.5, 0.5, 0.5]], "relaxed_in": "r²SCAN", "starting_structure": "a calculated one from the Alexandria database"}, "values": {"unscreened_plasma_energy_of_free_electrons_eV": 5.51, "lowest_plasmon_eV": 11.05, "interband_onset_eV": null, "reflectance_percent": {"450 nm": 51, "550 nm": 40, "633 nm": 44, "650 nm": 49}, "permittivity_at_633_nm": {"ε1": -2.3, "ε2": 5.7}, "dip_in_reflectance": {"wavelength_nm": 580, "reflectance_percent": 36}, "interband_ε2": {"0.5 eV": 74, "0.75 eV": 24, "1 eV": 11, "1.25 eV": 6.1, "1.5 eV": 4.9, "2 eV": 5.6, "3 eV": 7.2, "5 eV": 5.5}, "plasmonic_quality_−ε1/ε2_at_633_nm": 0.41, "colour_CIELAB": {"L*": 70, "a*": 3, "b*": -11, "C*": 11}, "sunlight_absorbed_by_an_opaque_piece_percent": 34, "daylight_through_a_10_nm_film_percent": 45, "absorption_of_a_small_sphere_in_water_um2_per_um3": {"400 to 700 nm": 31, "700 to 1350 nm": 7.9}, "mean_interband_ε2_from_800_to_2500_nm": 19}, "ground_state": {"method": "r²SCAN", "program": "dft", "energy_above_hull_meV_per_atom": 46, "magnetic_order": "none"}, "notes_on_the_results": {"notes": ["The mean ε₁ first rises through zero at 2.11 eV, but with an ε₂ of 7.1 that is too damped to count as a plasmon. The lowest zero that is sharp, or has little loss, is the plasmon at 11.05 eV.", "Up to 8 eV, the mean ε₂ of the transitions between bands has local peaks of 11 at 2.5 eV, 5.5 at 5.0 eV and 4.1 at 6.5 eV. It is already over 1 at 0.3 eV, the lowest energy that is looked at, so no onset is given. A clear window, in which it stays under 1 just above the plasmon, is looked for only where the plasmon lies under 5 eV.", "Between 0.5 and 5 eV, a small sphere of it in water absorbs with its most prominent peak at 3.89 eV, where its cross-section for each volume is 99 μm² per μm³ and ε is −2.1 + 3.6i. The sphere's plasmon needs ε₁ near −3.5 and a small ε₂."]}, "run_times": {"this_property": ["r²SCAN single point with independent-particle optics (4 atoms, 9×9×9 k-mesh, 66 bands, k·p interpolation between the k-points): 19 s on 4 vCPUs (Intel Xeon)."]}}